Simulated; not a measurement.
{"formula": "Sr2Sc2O5", "space_group": "C2/m", "property": "quasiparticle band gap", "method": {"name": "G₀W₀ from r²SCAN, without phonons or spin–orbit coupling, but for the values that name the coupling", "program": "dft", "known_error": "In our tests on 25 oxides such as SnO₂, CaO and LaAlO₃, G₀W₀ from r²SCAN missed 12 measured band gaps by 0.4 eV on average, either way, and lay 0.3 above 13 edges of absorption."}, "notes": ["For the gap with spin–orbit coupling, each band edge is moved as the coupling moves it in r²SCAN.", "Excitons absorb light below this gap: by some tens of meV in a covalent semiconductor, by up to several tenths of an eV in an oxide, and by 1 to 4 eV where molecular ions or separate groups, such as NO₂⁻ or VO₄³⁻, hold them.", "The DFT code gives the quasiparticle levels, and our own scripts extrapolate them in plane waves and k-points and interpolate them onto a denser mesh of k-points.", "Coordinates of k are in the reciprocal axes of the conventional cell."], "values": {"band_gap_eV": 5.8, "gap_type": "indirect, but nearly direct", "valence_top_at": "zone-boundary point k = (0, 0, 0.5)", "conduction_bottom_at": "Γ", "least_direct_gap_eV": 5.86, "least_direct_gap_at": "Γ", "numerical_error_eV": 0.09, "quasiparticle_weight_at_valence_top": 0.76, "quasiparticle_weight_at_conduction_bottom": 0.84, "gap_between_the_same_states_in_r²SCAN_eV": 4.32, "gap_between_the_same_states_with_bare_exchange_eV": 13.5, "band_gap_with_spin_orbit_eV": 5.8, "least_direct_gap_with_spin_orbit_eV": 5.86}, "structure": {"cell": {"a": 11.486, "b": 4.15, "c": 6.101, "beta": 114.1}, "sites": [["Sr", "4i", 0.3861, 0, 0.6888], ["Sc", "4i", 0.1429, 0, 0.8654], ["O", "2a", 0, 0, 0], ["O", "4i", 0.1483, 0, 0.5502], ["O", "4i", 0.3387, 0, 0.0712]], "relaxed_in": "r²SCAN", "starting_structure": "a calculated one from the Alexandria database"}, "ground_state": {"method": "r²SCAN", "program": "dft", "energy_above_hull_meV_per_atom": 92, "band_gap_eV": 4.14, "magnetic_order": "none"}, "notes_on_the_results": {"notes": ["In r²SCAN the conduction-band bottom lies elsewhere, at a point near k = (1, 0.31, 0). G₀W₀ puts the band there 0.21 eV above its own bottom.", "On 50 k-points, with the screening and the empty bands cut off at 100 eV, G₀W₀'s gap is an unconverged 5.22 eV. Extrapolating the mesh, from 32 and 50 points, changes that by 0.00 eV. Extrapolating the basis, by runs with harder PAW files and cutoffs of up to 260 eV on a coarser mesh, and by a remainder that is fitted to higher cutoffs in small cells, changes it by +0.58 eV. The numerical error is about ±0.09 eV, mostly from the basis.", "Spin–orbit coupling changes r²SCAN's gap by under 0.02 eV."]}, "run_times": {"this_property": ["G₀W₀@r²SCAN quasiparticle energies with their ground state, 5 runs (9 atoms): from 12 s (2×2×2 k-mesh, 337 bands, 100 eV screening cutoff) to 81 s (50 k-points, 337 bands, 100 eV screening cutoff) on 4 vCPUs, summing to 3.3 min.", "G₀W₀@r²SCAN quasiparticle energies with their ground state (9 atoms, 2×2×2 k-mesh, 1,299 bands, 260 eV screening cutoff): 25 s on 16 vCPUs (Intel Xeon).", "r²SCAN single point with band energies, 2 runs (9 atoms, 72 k-points): 7 s (bands at 22 k-points) and 7 s (bands at 1 k-point) on 4 vCPUs.", "r²SCAN+SOC single point with band energies (9 atoms, 72 k-points, with a search for the band edges over many further k-points): 8 s on 16 vCPUs (Intel Xeon).", "Together these used 23 vCPU-minutes."]}}